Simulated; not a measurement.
{"formula": "EuSe2", "space_group": "I4/mcm", "property": "relaxed structure and ground state", "method": {"name": "optB86b-vdW", "program": "VASP 6.6.1", "in_general": "The crystal is relaxed with density functional theory in VASP, a plane-wave PAW code, using optB86b-vdW, a nonlocal van der Waals functional, with spin. DFT starts from a learned potential's guess (PET-MAD or PET-OMat) where that lies near the starting structure, and from the starting structure too where the guess goes far. A few collinear magnetic orders are tried wherever a moment survives, and the relaxation keeps the starting symmetry unless such an order lowers it. All this is at 0 K, for perfectly ordered crystals, without zero-point energy, spin–orbit coupling or a Hubbard U. VASP gives the energies, forces and stresses, and our own optimiser moves the atoms and the cell, with the stress corrected for the finite cutoff.", "caveats": ["The ground state's runs didn't search the filling of the open d or f shell, so a state of lower energy, perhaps with a gap, may have been missed."]}, "caution": "Some of these results are doubtful; see the notes after them.", "values": {"volume_Å3_per_atom": 25.26, "density_g_per_cm3": 6.79, "formation_energy_eV_per_atom": -1.437, "band_gap_eV": 0.0, "magnetic_order": "antiferromagnetic", "net_spin_moment_μB_per_formula_unit": 0.0, "largest_atomic_spin_moment_μB": 6.69}, "structure": {"cell": {"a": 6.328, "c": 7.57}, "sites": [["Eu", "4a", 0, 0, 0.25], ["Se", "8h", 0.1406, 0.6406, 0]], "relaxed_in": "optB86b-vdW", "starting_structure": "a calculated one from the Alexandria database", "before_relaxation": {"space_group": "I4/mcm", "cell": {"a": 6.371, "c": 7.768}, "sites": [["Eu", "4a", 0, 0, 0.25], ["Se", "8h", 0.1379, 0.6379, 0]]}}, "notes_on_the_results": {"notes": ["Relaxed EuSe₂: space group I4/mcm, 6 atoms in the primitive cell, 25.26 Å³ per atom, 6.79 g/cm³", "Neighbours: Eu has 8 Se at 3.09 Å and 2 Eu at 3.78 Å [EuSe₈ square antiprism]. Se has 1 Se at 2.52 Å and 4 Eu at 3.09 Å.", "Formation energy: −1.437 eV per atom, from bcc Eu (space group Im-3m, antiferromagnetic in optB86b-vdW) and trigonal Se (space group P3_121).", "Magnetism: undecided, since the lowest states are too close to rank with confidence. One has a net moment of 6.9 μB per formula unit, and the results here are for another, which is antiferromagnetic, with no net moment. Spins are parallel out to 3.78 Å, and opposed in half of the Eu–Eu pairs at 4.47 Å and in half at 5.86 Å. The spins form alternating (110) layers, 4.5 Å apart. The pairs that Se bridges at over 140° are Eu–Se–Eu at 5.86 Å (143°), half opposed. The moments within atomic spheres, whose radii are about 0.4 of each atom's shortest bond and so grow with it, are Eu ±6.69; Se ±0.05 and 0.00 μB.", "This is the lowest state found from seven collinear starts. On the structure relaxed from parallel spins, rougher runs with fewer k-points give the states these energies in meV per Eu, by the share of Eu–Eu pairs that are opposed: this order (none at 3.78 Å, half at 4.47 Å and half at 5.86 Å), −1.7; parallel, 0; none at 3.78 Å, all at 4.47 Å and all at 5.86 Å, +0.8; all at 3.78 Å, half at 4.47 Å and half at 5.86 Å, +1.1. With the full k-points, and relaxed only where that promised a gain, this state lies 2.0 meV per Eu below parallel spins. Relaxing this order promised next to no gain, so its structure is the one to which the parallel start relaxed. The list leaves out further states, from +2.3 up.", "Band gap (optB86b-vdW): none, as the valence and conduction bands overlap, by at least 0.15 eV. The density of states at the Fermi level, averaged over about 0.1 eV, is 0.41 per eV per atom. But optB86b-vdW puts europium's filled 4f states too high, which often closes a gap. The electrons here nearly fill whole bands, so the real crystal may well be a semiconductor."], "on_the_method": {"caveats": ["The density of states at the Fermi level, averaged over about 0.1 eV, is 0.41 per eV per atom. But optB86b-vdW puts europium's filled 4f states too high, which often closes a gap."]}}, "run_times": {"this_calculation": ["The learned potential PET-OMat, first guess at the structure, which DFT may not use (6 atoms): 10 s on 4 vCPUs (AMD EPYC).", "VASP, optB86b-vdW single point, 12 runs (spin-polarised): from 41 s (6 atoms, 3×3×3 k-mesh, light settings) to 6.9 min (12 atoms, 96 k-points, light settings) on 16 vCPUs, summing to 34 min.", "The learned potential PET-OMat, finite-difference Hessian to precondition DFT's relaxation (6 atoms): 12 s on 4 vCPUs (AMD EPYC).", "VASP, optB86b-vdW relaxation (6 atoms, 5×5×5 k-mesh, spin-polarised, 4 steps): 4.2 min on 16 vCPUs (AMD EPYC).", "VASP, optB86b-vdW single point with band energies (12 atoms, 192 k-points, bands at 91 k-points, spin-polarised): 9.3 min on 16 vCPUs (AMD EPYC).", "Together these used 13 vCPU-hours."]}}